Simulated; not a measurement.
{"material": "Ni(111) on ZrO₂(101) (tetragonal zirconia structure)", "family": "metal films on oxides and halides", "design": {"metal": "Ni(111)", "substrate": "t-ZrO2(101)"}, "interface": "Ni(111) on ZrO₂(101) (tetragonal zirconia structure)", "metal_structure": "fcc", "model": "A clean film on a clean face, at 0 K. It is strained to a common cell with at least six of its atoms to a layer, and never to a smaller one or a multiple of that, even where the two lattices match, so it usually meets the face at many different sites. The work of adhesion is the work to part them, or twice the metal's surface energy if that is less. The contact angle follows from it by the Young–Dupré equation.", "method": "r²SCAN+rVV10 with PAW at 450 eV, in the DFT code. The learned potential PET-MAD searched for the face's reconstruction and the film's placing, and DFT relaxed the lowest that it found, with the ceramic's lower half held and the film's outer layers rigid. There is no dipole correction. Each material's crystal and surface energy, and an insulator's band edges, were calculated once beforehand, and aren't among this design's timed runs.", "check_against_measurements": {"summary": "The work of adhesion was compared with published wetting, mostly read at second hand (Harding 1970, Ogino 1973, Li 1992, Gladkikh 2015, and others). Nearly all is of liquid drops, whose works were divided by 0.78, the median ratio of the liquids' measured tensions to the calculated surface energies. On 46 pairs, changes were 0.73 J/m² off, against 0.84 for predicting none, but changes of substrate alone were no better than predicting none, and Fe, Co and Ni on silica came out about 1 J/m² too low. So the least change is supported only for a change of metal. A single contact angle, fitted to all pairs, does better, at 0.60. Pairs that reacted in the laboratory were left out, though some are allowed here, such as Ti on MgO. The angle was not scored, and the height and the barrier are unchecked. Three pairs that were found later, on Y₂O₃ and BaTiO₃, were missed by 0.4 to 0.6 J/m², and leave those figures nearly as they are. Only 16 of the listed crystals were compared, so the rest are unchecked, as are films of Sb, Bi and compounds.", "properties": {"work of adhesion": {"bar": "missed, with an error in a change of 0.73 J/m² where at most 0.45 was allowed, and 73% of signs right where 80% were needed", "least_change_taken_as_resolved": "0.8 J/m²"}}, "failed": {"a work of adhesion's change between two substrates": "an error in a change of 0.68 J/m², against a bar of 0.45 and 0.60 for predicting no change"}}, "warnings": ["The pair was screened for reactions by a potential with no spin, which can miss this metal's."], "work_of_adhesion_J_per_m2": 1.47, "work_to_part_J_per_m2": 1.47, "work_to_part_before_sides_relax_J_per_m2": 1.84, "work_to_part_by_PET_MAD_J_per_m2": 1.21, "contact_angle_degrees": 114, "metal_surface_energy_J_per_m2": 2.47, "ceramic_surface_energy_mean_of_both_faces_J_per_m2": 1.48, "first_layer_above_highest_ceramic_atom_angstrom": 1.63, "first_layer_to_nearest_ceramic_atom": {"Ni–O": {"least_angstrom": 1.93, "mean_angstrom": 2.36}, "Ni–Zr": {"least_angstrom": 2.78, "mean_angstrom": 3.02}}, "area_angstrom2": 45.4, "film_principal_strains": [-0.0074, -0.0226], "angle_as_laid_between_film_shortest_in_plane_bond_and_face_shortest_repeat_degrees": 0.0, "k_mesh": [4, 4, 1], "electron_barrier_with_HSE06_edges_eV": 1.93, "ceramic_HSE06_gap_on_its_mesh_eV": 5.71, "barrier_range_over_the_middle_atoms_eV": 0.45, "barrier_definition": "The bulk's HSE06 conduction edge, lined up on the electrostatic potential at the slab's middle atoms, less the slab's r²SCAN+rVV10 Fermi level. The range is the span of those atoms' line-ups. That span is between single sites of a thin, relaxed slab, and isn't the mean's error. In 101 test designs the innermost atoms alone moved the mean by at most about 0.25 eV.", "bulk_HSE06_and_r2SCAN_edges_seconds_on_16_CPUs": 43, "structure_relaxed_by_PET_MAD": {"cell_angstrom": [[0.0, -7.187, 0.0], [6.321, -3.593, 0.0], [0.0, 0.0, 26.487]], "elements": ["O", "O", "O", "O", "Zr", "Zr", "Zr", "Zr", "O", "O", "O", "O", "O", "O", "O", "O", "Zr", "Zr", "Zr", "Zr", "O", "O", "O", "O", "O", "O", "O", "O", "Zr", "Zr", "Zr", "Zr", "O", "O", "O", "O", "Ni", "Ni", "Ni", "Ni", "Ni", "Ni", "Ni", "Ni", "Ni", "Ni", "Ni", "Ni", "Ni", "Ni", "Ni", "Ni", "Ni", "Ni", "Ni", "Ni", "Ni", "Ni", "Ni", "Ni", "Ni", "Ni", "Ni", "Ni", "Ni", "Ni", "Ni", "Ni", "Ni", "Ni", "Ni", "Ni"], "positions_angstrom": [[5.3, -5.202, 5.5], [5.3, -8.796, 5.5], [1.806, -7.143, 5.751], [1.806, -3.549, 5.751], [0.832, -5.314, 6.36], [0.832, -1.721, 6.36], [4.074, -7.261, 6.455], [4.074, -3.668, 6.455], [3.239, -5.397, 7.049], [3.239, -8.99, 7.049], [5.955, -7.078, 7.276], [5.955, -3.484, 7.276], [1.065, -5.293, 8.438], [1.065, -1.7, 8.438], [3.822, -7.187, 8.737], [3.822, -3.594, 8.737], [2.968, -5.39, 9.327], [2.968, -1.797, 9.327], [6.129, -7.187, 9.327], [6.129, -3.594, 9.327], [5.268, -5.39, 9.953], [5.273, -8.959, 9.972], [1.7, -7.105, 10.217], [1.691, -3.528, 10.187], [3.148, -5.246, 11.437], [3.129, -9.012, 11.414], [5.94, -7.163, 11.711], [5.778, -3.583, 11.713], [5.048, -5.41, 12.352], [5.029, -8.953, 12.344], [1.89, -7.155, 12.259], [1.857, -3.563, 12.235], [0.963, -5.397, 12.863], [0.978, -1.726, 12.884], [3.789, -7.16, 13.041], [3.631, -3.469, 13.366], [7.483, -11.954, 14.778], [5.449, -10.696, 15.028], [9.657, -13.109, 14.952], [7.486, -9.449, 14.767], [5.424, -8.295, 15.032], [9.664, -10.694, 14.867], [7.481, -14.294, 15.093], [5.419, -13.093, 15.037], [9.662, -15.462, 14.922], [8.223, -13.073, 16.977], [6.125, -11.891, 17.005], [10.329, -14.29, 17.011], [8.203, -10.696, 16.82], [6.127, -9.495, 16.997], [10.304, -11.892, 16.967], [8.225, -15.506, 16.97], [6.102, -14.286, 17.05], [10.301, -16.684, 16.962], [8.932, -14.288, 18.986], [6.825, -13.09, 18.986], [4.718, -11.892, 18.986], [8.932, -11.892, 18.986], [6.825, -10.694, 18.986], [4.718, -9.496, 18.986], [8.932, -9.496, 18.986], [6.825, -8.299, 18.986], [4.718, -7.101, 18.986], [7.528, -11.892, 20.987], [5.421, -10.694, 20.987], [9.635, -13.09, 20.987], [7.528, -9.496, 20.987], [5.421, -8.299, 20.987], [9.635, -10.694, 20.987], [7.528, -14.288, 20.987], [5.421, -13.09, 20.987], [9.635, -15.486, 20.987]]}, "structure_relaxed_by_DFT": {"cell_angstrom": [[0.0, -7.187, 0.0], [6.321, -3.593, 0.0], [0.0, 0.0, 26.487]], "elements": ["O", "O", "O", "O", "Zr", "Zr", "Zr", "Zr", "O", "O", "O", "O", "O", "O", "O", "O", "Zr", "Zr", "Zr", "Zr", "O", "O", "O", "O", "O", "O", "O", "O", "Zr", "Zr", "Zr", "Zr", "O", "O", "O", "O", "Ni", "Ni", "Ni", "Ni", "Ni", "Ni", "Ni", "Ni", "Ni", "Ni", "Ni", "Ni", "Ni", "Ni", "Ni", "Ni", "Ni", "Ni", "Ni", "Ni", "Ni", "Ni", "Ni", "Ni", "Ni", "Ni", "Ni", "Ni", "Ni", "Ni", "Ni", "Ni", "Ni", "Ni", "Ni", "Ni"], "positions_angstrom": [[5.3, -5.202, 5.5], [5.3, -8.796, 5.5], [1.806, -7.143, 5.751], [1.806, -3.549, 5.751], [0.832, -5.314, 6.36], [0.832, -1.721, 6.36], [4.074, -7.261, 6.455], [4.074, -3.668, 6.455], [3.239, -5.397, 7.049], [3.239, -8.99, 7.049], [5.955, -7.078, 7.276], [5.955, -3.484, 7.276], [1.065, -5.293, 8.438], [1.065, -1.7, 8.438], [3.822, -7.187, 8.737], [3.822, -3.594, 8.737], [2.968, -5.39, 9.327], [2.968, -1.797, 9.327], [6.129, -7.187, 9.327], [6.129, -3.594, 9.327], [5.259, -5.391, 9.909], [5.266, -8.96, 9.94], [1.706, -7.111, 10.206], [1.691, -3.537, 10.179], [3.162, -5.237, 11.432], [3.138, -9.028, 11.401], [5.936, -7.163, 11.699], [5.77, -3.592, 11.687], [5.054, -5.419, 12.371], [5.032, -8.958, 12.342], [1.888, -7.161, 12.243], [1.869, -3.568, 12.231], [0.964, -5.412, 12.839], [0.984, -1.72, 12.872], [3.77, -7.168, 13.013], [3.646, -3.461, 13.358], [7.479, -11.938, 14.826], [5.436, -10.689, 15.054], [9.633, -13.1, 15.0], [7.483, -9.45, 14.799], [5.409, -8.285, 15.082], [9.65, -10.689, 14.893], [7.463, -14.287, 15.14], [5.402, -13.089, 15.082], [9.636, -15.458, 14.968], [8.224, -13.074, 17.017], [6.127, -11.883, 17.012], [10.331, -14.284, 17.047], [8.209, -10.692, 16.879], [6.13, -9.495, 17.001], [10.307, -11.886, 17.007], [8.225, -15.494, 17.006], [6.102, -14.282, 17.086], [10.303, -16.679, 17.001], [8.931, -14.284, 19.031], [6.824, -13.086, 19.031], [4.717, -11.889, 19.031], [8.931, -11.889, 19.031], [6.824, -10.691, 19.031], [4.717, -9.493, 19.031], [8.931, -9.493, 19.031], [6.824, -8.295, 19.031], [4.717, -7.097, 19.031], [7.526, -11.889, 21.032], [5.419, -10.691, 21.032], [9.633, -13.086, 21.032], [7.526, -9.493, 21.032], [5.419, -8.295, 21.032], [9.633, -10.691, 21.032], [7.526, -14.284, 21.032], [5.419, -13.086, 21.032], [9.633, -15.482, 21.032]]}, "notes_on_the_results": {"warnings": ["The ceramic's highest atom, from which the height is taken, is one O that stands 0.21 Å higher than the top of the bare face. It needn't have risen alone."]}, "run_times": ["search of a film's placings with PET-MAD (72 atoms): 85 s on 16 vCPUs (Intel Xeon).", "r²SCAN+rVV10 relaxation of a slab, 5 runs (36 to 72 atoms): 27 to 469 s each on 16 vCPUs (AMD EPYC, Intel Xeon).", "r²SCAN+rVV10 levels of a slab (72 atoms): 157 s on 16 vCPUs (Intel Xeon)."]}